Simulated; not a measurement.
{"formula": "VNi6Ge", "space_group": "P4/mmm", "property": "magnetocrystalline anisotropy and orbital moments", "method": {"name": "r²SCAN with spin–orbit coupling, in the projected form, by second variation, summed by tetrahedra", "program": "dft", "known_error": "On 20 ferromagnetic metals in our tests, given their measured structures and orders, it had the measured easy direction for 16 and the anisotropy constant within a factor of two for 10, but another order can reverse its sign. r²SCAN has no unique form for spins that can tilt. On 60 random magnets with small cells, in the DFT code but with smearing, older PAW data and coarser k-meshes, the spin–orbit part in its multicollinear form, which we trust less, differed from the projected form's by a median of 21%, and had the other sign for 6. In the projected form, second variation came within 10% of self-consistent runs for 56 of the 58 of those that had both."}, "notes": ["The anisotropy is for 0 K, and includes the dipolar energy. We haven't tested the orbital moments against measurements.", "An element's sites are numbered as they come in the structure."], "caution": "The crystal's structure or ground state is in some doubt; see the notes after the results.", "structure": {"cell": {"a": 3.525, "c": 7.048}, "sites": [["V", "1a", 0, 0, 0], ["Ni", "1c", 0.5, 0.5, 0], ["Ni", "1d", 0.5, 0.5, 0.5], ["Ni", "4i", 0, 0.5, 0.2446], ["Ge", "1b", 0, 0, 0.5]], "relaxed_in": "r²SCAN", "starting_structure": "a calculated one, made by putting other elements into a structure from the Materials Project or the Crystallography Open Database and relaxing it with the learned potential PET-OMat"}, "values": {"anisotropy_constant_MJ_per_m3": -0.011, "anisotropy_energy_meV_per_magnetic_atom": -0.0058, "easy_plane_at_right_angles_to": "c", "direction_is_clear_of_the_k_point_error": false, "orbital_moments_μB": {"spins along c": {"V": -0.006, "Ni1": 0.003, "Ni2": 0.001}, "spins along a": {"V": -0.003, "Ni1": 0.002, "Ni2": 0.004}}}, "ground_state": {"method": "r²SCAN", "program": "dft", "energy_above_hull_meV_per_atom": 12, "magnetic_order": "ferromagnetic", "kind_of_order_is_decided_in_this_method": false}, "notes_on_the_results": {"notes": ["Spin–orbit coupling is added to the collinear state by second variation. In r²SCAN the spin moments within atomic spheres are V 0.20, Ni1 −0.03, Ni2 0.05 μB.", "The spins come out lying in the plane at right angles to c. Along c they cost 0.0058 meV per magnetic atom more, so K = −0.0106 MJ/m³, to within about 0.0201 from the k-points and how they are summed. K is too near its error, so which direction is easier isn't settled.", "In meV per magnetic atom, the energy along a less that along c is made of +0.0162 from spin–orbit coupling in second variation with smearing, −0.0220 from removing the smearing and +0.0000 from the dipolar fields between the atoms (without a sample's shape). Half the change in each element's spin–orbit energy is V +0.0055, Ni +0.0118, Ge −0.0006. That splits what two elements cause together equally between them, and would add up to the first part if second order were exact. The shares leave out what removing the smearing adds, so they are at best a rough guide to which element causes the anisotropy.", "Orbital moments are means over a site's atoms, projected on orthogonalised (Löwdin) atomic orbitals, in second variation, and positive where parallel to the atom's spin.", "The dipolar part is summed over the spin density of the run without spin–orbit coupling. It leaves out each atom's field on itself, taking an atom to be all the points that lie nearest to it.", "In its projected form, r²SCAN sees the spin density only along the direction that is being tested, so a tilt of the spins away from that direction has no exchange field.", "The finest k-mesh has 3,456 points. The directions' energies are summed on it by tetrahedra, which have no smearing but converge more slowly with the k-mesh. The density, the spin and orbital moments and the elements' shares have a Gaussian smearing of 0.1 eV. The PAW data and the cutoff, of 528 eV, are the defaults of the DFT code.", "The remaining notes are on the crystal's structure and ground state.", "The magnetic order is undecided, since the lowest states are too close to rank with confidence. DFT often gives a metal weak moments that the real one lacks, so this one's may not be real."]}, "run_times": {"this_property": ["r²SCAN single point (8 atoms, 432 k-points, spin-polarised): 24 s on 4 vCPUs (Intel Xeon).", "NumPy and SciPy, dipolar sum over the spin density: 5 s on 4 vCPUs (Intel Xeon).", "r²SCAN single point with force-theorem magnetic anisotropy, continued from the converged state (8 atoms, 432 k-points, 3,456-point k-mesh for the non-self-consistent bands, spin-polarised): 3.4 min on 4 vCPUs (Intel Xeon).", "Together these used 16 vCPU-minutes."]}}